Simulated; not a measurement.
{"film": "amorphous InGaZnO₄ of low density (5.53 g/cm³)", "defect": "an oxygen vacancy", "method": "Plane-wave PAW DFT in VASP 6.6.1, with the potentials In_d, Ga_d_GW, Zn, O and H, at 450 eV, in a periodic amorphous cell of about 72 metal atoms, made self-consistent at the one k-point (¼, ¼, ¼). Each run begins with a rough one in PBEsol, which in a charged cell gives a BRMIX warning, as it starts from neutral atoms. Every run is a single point at a structure that r²SCAN relaxed in our DFT code, in a cell that a learned potential had quenched. A defect's structure is a minimum from a search about one site. It needn't be the lowest there, nor its charge the stable one. The cell has one defect for about 100 O, and a uniform background cancels any charge. Its O are matched to the perfect film's by the least movement, which also names any vacant site, and a distance from the defect is from the nearest of that site and its H. The O K edge is the absorption of X-rays by one O's 1s electron, in the dipole approximation, as the mean of three polarisations. The cell is made self-consistent, without spin, with a whole 1s electron or half of one taken from that O and from the cell, in the meta-GGA r²SCAN or LAK. With that density held, the empty levels are found at four special k-points. A line's energy is its level, plus the cost in total energy of the whole hole in the same functional, plus one constant for each method, which puts crystalline ZnO's highest peak at 537.6 eV, the median of seven published spectra, which span 1.1 eV. Lines are Gaussians, 1 eV wide at half height, and there are no vibrations or excitations of a second electron. Everything is for 528 to 548 eV. The edge is where the cross-section first reaches 0.25 Mb, the mean energy is weighted by it, and a peak is a maximum that stands out by 3% of the highest. An initial-state shift is the depth of r²SCAN's 1s level with no hole, less the mean in the perfect cell. For that, the levels of the half of the atoms that lie furthest from the defect are aligned with the perfect cell's. The O is the hydroxyl's, or at a vacancy the one within 4 Å whose level the vacancy changes most, up or down. It's compared with the O at the same site of the perfect film. A film's spectrum would be the mean over all its O. In, Ga and Zn count as bonded to O within 2.65, 2.35 and 2.5 Å, and to H within 2.45, 2.2 and 2.25, and H to O within 1.3.", "film's_making": "The film is modelled by 8 cubic, periodic and stoichiometric cells of 168 atoms, with no surface and no hydrogen of their own. A learned potential cooled each from a melt, at 10 K/ps from 1,900 to 700 K, in a swollen box that it then released, which left it less dense, with wider voids. r²SCAN relaxed the cells to zero pressure, though a cube keeps a shear stress of about 1 GPa, and aged them: it put a vacancy (neutral, and +2) or a proton at each O, or a hydride beside each metal atom, relaxed, undid that and relaxed again, and kept any form that was over 0.04 eV lower with no O–O or metal–metal bond. A wider search can still find lower ones. A sputtered or ALD film isn't made so, and its structure may differ.", "known_errors": "At three sites in r²SCAN with a whole hole, a 3×3×3 mesh in place of the four k-points changed the cross-section by 1% on average, and moved the edge and peaks by at most 0.1 eV, though a faint peak can come or go. No larger cell was tried, and no second code has repeated a spectrum.", "lab_check": "Six measured peaks of crystalline β-Ga₂O₃, In₂O₃ and Mg(OH)₂ were compared with our nearest ones. On the scale that we had fixed beforehand, from the highest peaks of ZnO and MgO, r²SCAN's with a whole hole were 1.0 eV off on average, or 30% of the peaks' spacing, which misses our bar of 15%. That matched different peaks of MgO, so after seeing the spectra we set the scale here on ZnO alone. On it the miss is 0.5 eV (15%) with a whole hole in either functional, which is no fresh test. Half a hole does as well on the oxides, but gives no separate first peak in the hydroxide. The heights weren't checked, and we found no measured spectrum of a film like these or of a defect.", "series": "O K edges: oxygen vacancies in amorphous InGaZnO₄ of low density (5.53 g/cm³)", "cell": {"name": "cell 4, site 114", "atoms_with_no_defect": "In24 Ga24 Zn24 O96", "side_Å": 13.16, "film's_density_g/cm³": 5.53}, "charge": "0", "metals_about_the_vacant_site_in_the_perfect_film": "InGa2Zn", "atoms_within_4_Å_of_the_defect_or_described_below,_by_their_numbers_in_this_cell,_xyz_in_Å": "the vacant site: 0.00 0.00 0.00; Ga 35: 1.49 -0.18 -0.74; Zn 66: -0.50 -1.65 -0.34; O 147: -1.32 -0.47 -1.74; In 22: 1.10 0.30 2.13; Ga 24: -2.01 1.12 -1.08; O 156: -2.41 1.00 0.75; O 134: 2.63 -0.39 0.79; O 96: 0.20 2.12 1.79; O 105: 2.19 1.52 -1.32; O 77: 1.62 -0.95 -2.41; O 128: -1.08 2.62 -1.68; O 94: 0.14 -1.24 3.06; Ga 33: -1.65 2.22 1.92; Zn 53: -1.39 -2.01 2.38; O 98: -1.68 -3.01 0.68; Zn 69: 0.89 2.82 -1.91; O 104: -0.11 -3.12 -1.65; In 8: -0.27 -1.27 -3.39", "about_this_form": ["In r²SCAN this form's highest filled level lies 0.3 to 0.7 eV under the conduction edge. "], "O": "atom 77", "is": "the most changed O within 4 Å", "neighbours_(and_how_many_O_each_metal_has)": "Ga at 1.84 Å (3 O), Zn at 1.95 Å (4 O), In at 2.16 Å (6 O)", "from_the_defect_Å": 3.06, "in_the_perfect_film": "Ga at 1.80 Å (4 O), Zn at 1.99 Å (4 O), In at 2.17 Å (5 O)", "moved_from_there_Å": 0.09, "initial-state_shift_in_r²SCAN_eV": -0.78, "of_which_the_change_from_the_perfect_film_eV": -0.34, "absorption_in_the_perfect_film": {"cross-section_in_Mb_at_every_0.5_eV_from_528_eV": {"r²SCAN, whole hole": "0.00 0.00 0.00 0.00 0.00 0.02 0.07 0.17 0.36 0.61 0.79 0.82 0.82 0.80 0.72 0.68 0.70 0.71 0.68 0.73 0.79 0.77 0.75 0.72 0.66 0.54 0.47 0.45 0.44 0.43 0.41 0.39 0.32 0.25 0.27 0.32 0.37 0.40 0.41 0.42 0.43", "r²SCAN, half a hole": "0.00 0.00 0.00 0.00 0.01 0.04 0.10 0.21 0.37 0.54 0.67 0.74 0.80 0.80 0.76 0.79 0.82 0.78 0.80 0.89 0.92 0.93 0.93 0.94 0.82 0.66 0.59 0.61 0.60 0.57 0.55 0.46 0.34 0.32 0.34 0.38 0.42 0.44 0.45 0.47 0.47", "LAK, whole hole": "0.00 0.00 0.00 0.00 0.01 0.03 0.09 0.20 0.40 0.62 0.76 0.78 0.79 0.75 0.67 0.66 0.70 0.69 0.65 0.70 0.75 0.75 0.73 0.69 0.62 0.51 0.45 0.44 0.44 0.42 0.41 0.38 0.30 0.25 0.27 0.31 0.36 0.38 0.39 0.41 0.41"}, "peaks_in_eV_(and_Mb)": {"r²SCAN, whole hole": "533.4 (0.82), 536.3 (0.71), 538.1 (0.79)", "r²SCAN, half a hole": "534.2 (0.81), 535.9 (0.82), 539.3 (0.95)", "LAK, whole hole": "534.0 (0.79), 536.1 (0.70), 538.3 (0.76)"}, "edge_eV": {"r²SCAN, whole hole": 531.73, "r²SCAN, half a hole": 531.65, "LAK, whole hole": 531.64}, "mean_energy_eV": {"r²SCAN, whole hole": 538.62, "r²SCAN, half a hole": 538.9, "LAK, whole hole": 538.58}}, "absorption_with_the_defect": {"cross-section_in_Mb_at_every_0.5_eV_from_528_eV": {"r²SCAN, whole hole": "0.00 0.00 0.00 0.01 0.03 0.07 0.15 0.31 0.50 0.65 0.67 0.56 0.49 0.47 0.55 0.72 0.79 0.74 0.76 0.76 0.72 0.68 0.67 0.67 0.61 0.54 0.53 0.56 0.57 0.56 0.50 0.41 0.35 0.35 0.38 0.40 0.40 0.38 0.41 0.44 0.45", "r²SCAN, half a hole": "0.00 0.00 0.01 0.04 0.07 0.14 0.26 0.40 0.56 0.69 0.66 0.55 0.46 0.48 0.64 0.76 0.77 0.80 0.87 0.87 0.83 0.81 0.83 0.79 0.69 0.63 0.69 0.74 0.73 0.67 0.57 0.47 0.44 0.45 0.46 0.46 0.44 0.46 0.50 0.50 0.49", "LAK, whole hole": "0.00 0.00 0.00 0.01 0.04 0.08 0.18 0.34 0.52 0.66 0.62 0.50 0.46 0.47 0.58 0.70 0.72 0.71 0.73 0.73 0.70 0.65 0.65 0.64 0.58 0.52 0.52 0.55 0.56 0.55 0.48 0.39 0.34 0.34 0.37 0.38 0.38 0.37 0.41 0.44 0.44"}, "peaks_in_eV_(and_Mb)": {"r²SCAN, whole hole": "532.8 (0.68), 535.9 (0.79), 537.3 (0.77), 541.9 (0.57)", "r²SCAN, half a hole": "532.7 (0.70), 537.2 (0.88), 541.6 (0.74)", "LAK, whole hole": "532.6 (0.67), 537.1 (0.73), 542.1 (0.57)"}, "edge_eV": {"r²SCAN, whole hole": 531.32, "r²SCAN, half a hole": 530.96, "LAK, whole hole": 531.23}, "mean_energy_eV": {"r²SCAN, whole hole": 538.93, "r²SCAN, half a hole": 539.03, "LAK, whole hole": 538.89}}, "change_from_the_perfect_film_eV": {"edge": {"r²SCAN, whole hole": -0.42, "r²SCAN, half a hole": -0.69, "LAK, whole hole": -0.4}, "mean energy": {"r²SCAN, whole hole": 0.31, "r²SCAN, half a hole": 0.13, "LAK, whole hole": 0.31}}, "run_times": ["r²SCAN ground state, with core levels and field gradients, in VASP, 2 runs (167 to 168 atoms): 605 to 858 s each on 16 vCPUs (AMD EPYC).", "r²SCAN single point with a core hole, and its absorption at that density, in VASP, 2 runs (167 to 168 atoms): 2,250 to 2,347 s each on 16 vCPUs (AMD EPYC, Intel Xeon).", "r²SCAN single point with half a core hole, and its absorption at that density, in VASP, 2 runs (167 to 168 atoms): 1,456 to 2,350 s each on 16 vCPUs (Intel Xeon).", "LAK single point with a core hole, and its absorption at that density, in VASP, 2 runs (167 to 168 atoms): 2,285 to 2,578 s each on 16 vCPUs (AMD EPYC).", "LAK ground state, with core levels and field gradients, in VASP, 2 runs (167 to 168 atoms): 690 to 904 s each on 16 vCPUs (AMD EPYC)."]}